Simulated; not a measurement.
{"formula": "MnV(PO4)2", "space_group": "P2_1/m", "property": "refractive index and optical absorption", "method": {"name": "r²SCAN+U by independent particles, moved to HSE06's gap, without excitons, local fields, phonons or spin–orbit coupling", "program": "dft", "known_error": "We have no test on magnets, and in our tests on 54 other crystals with direct gaps over 1.2 eV, it missed the refractive index measured below the gap by 3% on average."}, "notes": ["HSE06 can hold up moments and open a false gap in a compound that is really a metal, as many with one d electron or a mixed valence are.", "The onsets share the error of HSE06's gap. In our tests on 44 magnetic insulators of 3d metals, HSE06 missed the measured gap, mostly an edge of absorption, by 0.7 eV on average, and was usually too wide.", "Coordinates of k are in the reciprocal axes of the conventional cell.", "The remaining notes are on the crystal's structure and ground state.", "In our tests on oxides, the gap in r²SCAN with a U missed measured ones by 0.5 eV on average, and was about as often too wide as too narrow.", "r²SCAN+U can choose the wrong magnetic order, or give one to a crystal that really has none."], "caution": "Some of these results are doubtful; see the notes after them.", "values": {"refractive_index_at_long_wavelengths": 2.06, "electronic_permittivity": 4.25, "refractive_index_at_589_nm": 1.97, "refractive_index_at_589_nm_by_polarisation": {"at 42° from a": 1.77, "along b": 1.68, "at 43° from c": 2.58}, "birefringence_at_long_wavelengths": 0.254, "birefringence_at_589_nm": 0.894, "abbe_number": null, "onset_of_direct_absorption_at_1_per_μm_eV": 1.55, "onset_above_band_gap_eV": 0.2, "onset_of_direct_absorption_at_10_per_μm_eV": 1.79, "direct_absorption_at_589_nm_per_μm": 17, "efficiency_of_an_ideal_solar_cell_0.5_μm_thick_by_direct_absorption_percent": 26.2}, "structure": {"cell": {"a": 4.852, "b": 5.911, "c": 9.903, "beta": 88.96}, "sites": [["Mn", "2e", 0.0503, 0.25, 0.2303], ["V", "2e", 0.4666, 0.25, 0.7228], ["P", "2e", 0.584, 0.25, 0.4103], ["P", "2e", 0.877, 0.25, 0.8982], ["O", "2e", 0.1822, 0.25, 0.8521], ["O", "2e", 0.2775, 0.25, 0.4006], ["O", "2e", 0.6569, 0.25, 0.5655], ["O", "2e", 0.8523, 0.25, 0.0481], ["O", "4f", 0.2821, 0.552, 0.1721], ["O", "4f", 0.2736, 0.5424, 0.6564]], "relaxed_in": "r²SCAN+U (U = 1.7 eV on Mn and 1 eV on V)", "starting_structure": "a calculated one from the Materials Project"}, "ground_state": {"method": "r²SCAN+U", "program": "dft", "energy_above_hull_meV_per_atom": 45, "magnetic_order": "ferromagnetic"}, "notes_on_the_results": {"notes": ["Every transition is moved up by 1.06 eV, which makes the least direct gap 1.49 eV, as in HSE06. The band gap in HSE06 is 1.35 eV, and without phonons nothing is absorbed between the two.", "The transition across r²SCAN+U's least direct gap, at the zone-boundary point k = (0.5, 0, 0), is weak: its Kane energy 2|p|²/m is 0.01 eV, as a mean over polarisations. No transition at that point up to 3.0 eV higher has a mean Kane energy of 1 eV.", "Some polarisation reaches 1 per μm at 1.49 eV, and at 1.65 eV all of them do, a spread of 0.16 eV. The first polarisation lies along b and the last at 25° from c, 90° apart.", "Up to 8 eV, the mean ε₂, smoothed by 0.1 eV, has peaks of 3.4 at 2.0 eV, 1.3 at 3.6 eV and 2.3 at 5.2 eV.", "Light of 589 nm lies above the direct gap, so the index there is the real part of a complex one, which we haven't tested and which can change fast with the wavelength. The mean index doesn't rise from 656 nm to 486, where it is 2.38 and 1.74, so it has no Abbe number.", "Sunlight (AM1.5G) offers 34.7 mA/cm² above the band gap of 1.35 eV, of which a film 500 nm thick on a mirror, with no reflection at its front, absorbs 27.2 by direct transitions. With only the radiative loss of a perfect absorber with that gap, a film's efficiency would be 26.2%. That is as uncertain as the absorption near the edge.", "The shift exceeds the gap that it corrects, so the strength of the absorption near the edge is uncertain. Where that absorption is strong, the index is uncertain too, even at long wavelengths. In a magnet one shift for all transitions is crude, and those within an ion's own shell, which colour many such crystals, are missing.", "The remaining notes are on the crystal's structure and ground state.", "Another structure of this formula, one from the Materials Project in space group P1, lies 28 meV per atom below the crystal."]}, "run_times": {"this_property": ["HSE06 single point with band energies (24 atoms, 30 k-points, bands at 9 k-points, spin-polarised): 72 s on 16 vCPUs (AMD EPYC).", "r²SCAN+U single point with independent-particle optics (24 atoms, 192 k-points, 177 bands, k·p interpolation between the k-points, spin-polarised): 88 s on 16 vCPUs (AMD EPYC).", "r²SCAN+U single point with independent-particle optics (24 atoms, 192 k-points, 1 k-point for the optics, 48 empty bands, spin-polarised): 66 s on 16 vCPUs (AMD EPYC).", "Together these used 60 vCPU-minutes."]}}